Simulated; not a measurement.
{"formula": "SiTe", "space_group": "C2", "property": "dielectric response", "method": {"name": "r²SCAN perturbation theory for the field, and r²SCAN+rVV10 finite displacements for the vibrations, at 0 K", "program": "dft", "known_error": "In our tests against measurements, in r²SCAN, electronic permittivities of main-group and closed-shell compounds were typically 4% too high (65 crystals), and static ones under 20 were 4% off (85, mostly measured at room temperature)."}, "notes": ["In our tests on crystals that have gaps under 1.5 eV and no Pb or Bi, the electronic permittivity was up to 40% off.", "The indices and the reflectance, at normal incidence, hold well below the gap and above the vibrations, and the polarisability is by Clausius and Mossotti's relation. A single permittivity is a mean over directions, and the single index and the reflectance follow from the mean electronic permittivity. The principal indices are listed lowest first, and the birefringence is their spread.", "Tensors have x along a and y in the plane of a and b, and a Born tensor is that of the atom at its site's listed position, with a row for each direction of the field.", "The listed frequencies are harmonic, at Γ and transverse, with each degenerate set given once. Stability away from Γ wasn't calculated.", "The static permittivity is for a cell that keeps its shape, so it leaves out any part from a piezoelectric strain.", "The values leave out spin–orbit coupling.", "The remaining notes are on the crystal's structure and ground state.", "Without spin–orbit coupling, a narrow gap in r²SCAN+rVV10 of a compound of Sb, Te, Hg or Tl can be too wide as well as too narrow."], "caution": "Some of these results are doubtful; see the notes after them.", "values": {"static_permittivity": 12.6, "electronic_permittivity": 10.4, "ionic_permittivity": 2.2, "refractive_index": 3.22, "principal_refractive_indices": [2.716, 3.341, 3.556], "birefringence": 0.839, "reflectance_below_the_gap": 0.277, "electronic_polarisability_Å3_per_formula_unit": 11.2, "static_permittivity_tensor": [[13.7, 0, -0.01], [0, 16.6, 0], [-0.01, 0, 7.53]], "electronic_permittivity_tensor": [[11.2, 0, -0.01], [0, 12.6, 0], [-0.01, 0, 7.38]], "born_charges_e": [{"site": "Si", "mean": 1.25, "tensor": [[2.15, 1.15, -0.01], [0.62, 0.92, 0], [-0.01, -0.05, 0.67]]}, {"site": "Te", "mean": -1.25, "tensor": [[-2.15, -0.06, 0.01], [-0.06, -0.92, 0.19], [0.01, -0.03, -0.67]]}], "infrared_active_frequencies_cm-1": [45, 83, 105, 153, 261, 312, 365, 428, 487], "permittivity_that_each_adds": [0.02, 1.26, 0.0, 0.04, 0.78, 0.0, 0.04, 0.02, 0.06], "other_optical_frequencies_cm-1": [], "highest_polar_longitudinal_frequency_cm-1": 491}, "structure": {"cell": {"a": 8.525, "b": 4.097, "c": 7.482, "beta": 109.34}, "sites": [["Si", "4c", 0.1798, 0, 0.4995], ["Te", "4c", 0.0826, 0.9346, 0.7833]], "relaxed_in": "r²SCAN+rVV10", "starting_structure": "a calculated one from the Alexandria database"}, "ground_state": {"method": "r²SCAN+rVV10", "program": "dft", "energy_above_hull_meV_per_atom": 112, "magnetic_order": "none"}, "notes_on_the_results": {"notes": ["Light that passes straight through the layers has indices of 3.341 and 3.556, which differ by 0.215. The least direct gap is only 0.86 eV in r²SCAN+rVV10, whose gaps are usually too narrow, so the electronic permittivity and the figures that grow with it may be too large. In our tests r²SCAN's ε∞ was 7% above measurement in GaAs, but 29% in Cu₂O, whose band edge has d states.", "For a field straight across the layers the static permittivity is 7.53. Of the 2.20 that the ions add to the mean permittivity, 1.26 comes from the vibration at 83 cm⁻¹ (kinetic energy 74% Si and 26% Te) and 0.78 from that at 261 cm⁻¹ (82% Si and 18% Te). The polar vibrations' mean frequency, weighted by what each adds and taken over inverse squares, is 105 cm⁻¹.", "The lowest optical vibration's kinetic energy is 100% Te, and the highest one's 100% Si.", "The remaining notes are on the crystal's structure and ground state.", "Another structure of this formula, one from Alexandria in space group Cmc2_1, lies 54 meV per atom below the crystal."]}, "run_times": {"this_property": ["r²SCAN+rVV10 finite-difference Γ-point phonons with their ground state (4 atoms, 192 k-points): 40 s on 16 vCPUs (Intel Xeon).", "r²SCAN DFPT permittivity and Born charges with their ground state (4 atoms, 192 k-points, 1,372-point k-mesh for the density and further k-points of its own for the field's response): 35 s on 16 vCPUs (AMD EPYC).", "Together these used 20 vCPU-minutes."]}}